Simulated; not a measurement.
{"formula": "C5H11MnNO6", "space_group": "Cc", "property": "surface energy and band edges", "of": {"face": "(1 1 -1)", "terminations": ["H, with H at 0.13 Å and 2 O at 0.43 Å beneath it as cut", "3 O, with O at 0.15 Å beneath it as cut"]}, "method": {"name": "r²SCAN+U+rVV10 (U = 1.7 eV on Mn) on a slab", "program": "dft"}, "notes": ["The cut breaks 2.7 Mn–O (2.16 to 2.18 Å) bonds per nm², besides 1.4 H···O (1.76 Å) hydrogen bonds, for the two new faces together.", "The slab's two sides differ, so its energy and stress are their means, and any pair of numbers is in the order of the terminations.", "With a U, the d or f electrons at a face may have several states, and no other was sought.", "The slab is bare and stoichiometric. A learned potential (PET-OMat) chose its cut.", "The remaining notes are on the crystal's structure and ground state.", "In our tests on oxides of divalent Mn or Ni, the gap in r²SCAN with a U was mostly too narrow, by up to 1.8 eV.", "r²SCAN+U+rVV10 can choose the wrong magnetic order, or give one to a crystal that really has none."], "caution": "Some of these results are doubtful; see the notes after them.", "values": {"mean_surface_energy_J_per_m2": null, "ionisation_energy_eV": null, "electron_affinity_eV": null}, "structure": {"cell": {"a": 14.338, "b": 8.313, "c": 8.728, "beta": 121.8}, "sites": [["N", "4a", 0.0039, 0.1976, 0.0073], ["H", "4a", 0.0116, 0.3926, 0.8612], ["H", "4a", 0.0631, 0.2072, 0.8339], ["H", "4a", 0.0535, 0.336, 0.5186], ["H", "4a", 0.114, 0.3622, 0.199], ["H", "4a", 0.1129, 0.1676, 0.2863], ["H", "4a", 0.1766, 0.1968, 0.1595], ["H", "4a", 0.2701, 0.0425, 1.0295], ["H", "4a", 0.2964, 0.4369, 0.4468], ["H", "4a", 0.4179, 0.2626, 0.2275], ["H", "4a", 0.4418, 0.2531, 0.5212], ["H", "4a", 0.4914, 0.4265, 0.49], ["Mn", "4a", 0.3025, 0.2514, 0.7679], ["C", "4a", 0.0544, 0.2031, 0.5201], ["C", "4a", 0.1094, 0.2331, 0.1755], ["C", "4a", 0.2655, 0.4752, 0.005], ["C", "4a", 0.3298, 0.0281, 0.514], ["C", "4a", 0.4984, 0.2368, 0.3451], ["O", "4a", 0.1448, 0.1317, 0.6037], ["O", "4a", 0.2515, 0.3331, 0.948], ["O", "4a", 0.2467, 0.4752, 0.622], ["O", "4a", 0.3572, 0.1644, 0.5899], ["O", "4a", 0.3663, 0.03, 0.9237], ["O", "4a", 0.4629, 0.3682, 0.9358]], "relaxed_in": "r²SCAN+U+rVV10 (U = 1.7 eV on Mn)", "starting_structure": "a measured one from the Crystallography Open Database", "slab": {"atoms": 144, "thickness_A": 18.0, "surface_cell": {"a": 8.29, "b": 8.88, "gamma": 90.9}}}, "ground_state": {"method": "r²SCAN+U+rVV10", "program": "dft", "energy_above_hull_meV_per_atom": 120, "magnetic_order": "antiferromagnetic"}, "notes_on_the_results": {"notes": ["As cut, the slab has an electric field inside, from a polar cut or from charge that passes between its sides, and it wasn't relaxed. Another termination of this face needn't have one. Such a field tilts a slab's levels, and makes its energy depend on its thickness. So its figures are unreliable, and none is given as a value.", "The remaining notes are on the crystal's structure and ground state.", "In rougher runs, whose k-points may differ, another magnetic order lies only 2.3 meV per Mn above the one that is given, and has a gap in r²SCAN+U+rVV10 that is about 0.4 eV narrower."], "on_the_method": {"known_error": "None applies, since it gives no value."}}, "run_times": {"this_property": ["The learned potential PET-OMat, first guess at the structure, which DFT may not use (48 atoms): 16 s on 4 vCPUs (AMD EPYC).", "The learned potential PET-OMat, screening and relaxations of candidate slabs, 8 runs: from 12 s (at most 96 atoms) to 18 min (at most 200 atoms, 7 faces) on 16 vCPUs, summing to 65 min.", "r²SCAN+U+rVV10 single point, 20 runs (spin-polarised): from 15 s (48 atoms, 36 k-points) to 28 min (144 atoms, 49 k-points, cell with vacuum) on 16 vCPUs (AMD EPYC), summing to 76 min.", "r²SCAN+U+rVV10 single point with band energies (48 atoms, 16 k-points, bands at 1 k-point, spin-polarised): 14 s on 16 vCPUs (AMD EPYC).", "HSE06 single point with band energies (48 atoms, 16 k-points, bands at 3 k-points, spin-polarised): 75 s on 16 vCPUs (AMD EPYC).", "Together these used 38 vCPU-hours.", "These runs were for 9 cuts of its faces together."]}}